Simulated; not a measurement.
{"molecule": "IrF(CO)2", "what": "The cross section and rate for the ionisation of dicarbonylfluoroiridium by electrons, with its polarisability, in the gas", "formula": "C2FIrO2", "ligands": {"CO": "carbonyl"}, "about": "Each species is calculated as one molecule in vacuum, in its lowest form found. Molecules are chosen to fill series, and some have never been made.", "series": ["The ions of MF(CO)2, in the gas", "The ions of Ir(CO)2X, in the gas", "The ions of IrF(CO)ₙ, in the gas"], "method": {"structure": "The lowest form found of the neutral, a singlet, from starts that the learned potential OrbMol-v2 proposed. It was relaxed in ωB97X-D3(BJ), in PySCF.", "cross_section": "The binary-encounter-Bethe (BEB) model of Kim and Rudd (Phys. Rev. A 50, 3954), a formula with no fitted constant, on the binding and kinetic energies of Hartree–Fock orbitals from PySCF 2.15.1. Those are in def2-TZVP. The level with the largest share (98%) of the orbital that ωB97X-D3(BJ)'s ion lacks is moved to ωB97M-V's vertical ionisation energy, as is any that lies above that, and the others keep Hartree–Fock's energies, which are often too deep. The rates depend strongly on those levels, so they're rougher than the peak. It's the total over all the ions that a collision gives, but leaves out excitation followed by autoionisation. Orbitals of like energies are listed together. Atoms beyond Ne have that basis uncontracted, and SBKJC core potentials, after Huo and Kim (Chem. Phys. Lett. 319, 576). Ionisation from those cores is left out.", "on_G₀W₀'s_levels": "The same sum, on ωB97X-D3(BJ)'s orbitals in that basis, with their binding energies from PySCF's G₀W₀ (density-fitted, by analytic continuation), and with no level moved. Each estimates a band of the photoelectron spectrum, without spin–orbit coupling, though beyond about 20 eV a real band often breaks up into satellites. Levels that DFT puts deeper than 40 eV only keep DFT's energies, and are marked so. A level's make-up is Löwdin's, in the free atoms' orbitals.", "dipole_and_polarisability": "ωB97M-V without its VV10 term, in PySCF, with all electrons in x2c-TZVPPall and diffuse functions. The polarisability is the electronic part alone, from the dipole in small static fields."}, "checks_against_measurements": ["On 1 measured peak cross section of a transition metal's compound, BEB on Hartree–Fock's levels is off by 0.30 Å² (2.0%), but that is too few to judge. BEB on G₀W₀'s levels is off by 9.7%.", "The rates, and the cross sections away from the peak, aren't checked.", "On 23 measured first photoelectron bands of transition metals' compounds (mostly closed shells), G₀W₀ is off by a mean of 0.25 eV (2.6%) and at most 0.7 eV, which passes the limit of 5% that was set beforehand. Their deeper levels aren't checked.", "On 16 measured polarisabilities (of hydrides, halides, three metallocenes and OsO4), ωB97M-V is off by a mean of 0.31 Å³ (3.6%), which passes the limit of 6% that was set beforehand, as do its trends. It had no case like this one, so this counts as unchecked."], "vertical_ionisation_energy_eV": {"ωB97M-V": 9.7, "PBE0-D3(BJ)": 9.79, "r²SCAN-D4": 9.8, "B2GP-PLYP-D3(BJ)": 10.01, "CCSD(T)": 9.92}, "Hartree–Fock_orbitals_[binding_eV,kinetic_eV,electrons]": [[10.8, 48.9, 2, "moved to the ionisation energy"], [11.6, 61.8, 2], [12.3, 58.6, 4], [16.0, 78.5, 2], [16.7, 77.2, 2], [17.4, 75.8, 2], [17.7, 56.1, 2], [18.4, 51.7, 4], [18.8, 49.2, 2], [19.6, 57.0, 2], [20.5, 62.2, 2], [22.7, 67.8, 2], [23.8, 57.8, 2], [41.0, 105.2, 2], [41.8, 77.3, 4], [68.2, 59.9, 6], [115.7, 45.7, 2], [311.0, 436.1, 4], [562.7, 794.4, 4], [714.0, 1013.4, 2]], "BEB_cross_section_Å²": {"10 eV": 0.0308, "12 eV": 0.275, "15 eV": 1.07, "20 eV": 2.62, "30 eV": 5.97, "50 eV": 9.27, "70 eV": 10.4, "100 eV": 10.8, "200 eV": 9.39, "500 eV": 5.95, "1000 eV": 3.73}, "its_peak": {"eV": 96, "Å²": 10.8}, "BEB_rate_coefficient_for_Maxwellian_electrons_m³_per_s": {"kT = 2 eV": {"value": 1.7e-16, "with_the_methods'_highest_and_lowest_ionisation_energies": [1.5e-16, 1.7e-16]}, "kT = 3 eV": {"value": 1.5e-15, "with_the_methods'_highest_and_lowest_ionisation_energies": [1.4e-15, 1.5e-15]}, "kT = 5 eV": {"value": 1e-14, "with_the_methods'_highest_and_lowest_ionisation_energies": [9.8e-15, 1e-14]}, "kT = 10 eV": {"value": 6e-14, "with_the_methods'_highest_and_lowest_ionisation_energies": [5.8e-14, 6e-14]}}, "on_G₀W₀'s_levels": {"G₀W₀_levels_[binding_eV,kinetic_eV,electrons,make-up]": [[9.6, 48.4, 2, "70% Ir 5d, 24% Ir 6s"], [10.5, 65.5, 2, "57% Ir 5d"], [10.8, 57.9, 2, "85% Ir 5d"], [11.3, 61.6, 2, "55% Ir 5d, 24% O 2p"], [14.0, 79.3, 2, "89% F 2p"], [14.4, 75.7, 2, "79% F 2p"], [15.2, 76.8, 2, "66% F 2p"], [16.2, 57.2, 2, "68% O 2p, 24% C 2p"], [16.7, 51.7, 4, "58% O 2p, 32% C 2p"], [17.1, 51.0, 2, "49% O 2p, 31% C 2p"], [17.6, 62.7, 2, "44% O 2p, 22% Ir 5d"], [18.0, 63.8, 2, "52% O 2p"], [19.9, 64.5, 2, "29% O 2p, 28% C 2s"], [20.7, 55.0, 2, "34% C 2s, 21% C 2p"], [35.1, 106.3, 2, "93% F 2s"], [35.5, 78.5, 4, "56% O 2s"], [60.2, 60.8, 2, "100% Ir 5p", "DFT's"], [61.7, 60.2, 4, "98% Ir 5p", "DFT's"], [104.4, 46.8, 2, "96% Ir 5s", "DFT's"], [284.2, 435.4, 4, "99% C 1s", "DFT's"], [525.8, 793.7, 4, "100% O 1s", "DFT's"], [673.0, 1012.9, 2, "100% F 1s", "DFT's"]], "BEB_cross_section_Å²": {"10 eV": 0.0415, "12 eV": 0.523, "15 eV": 1.54, "20 eV": 3.78, "30 eV": 7.69, "50 eV": 11.3, "70 eV": 12.5, "100 eV": 12.7, "200 eV": 10.9, "500 eV": 6.82, "1000 eV": 4.25}, "its_peak": {"eV": 90, "Å²": 12.8}, "BEB_rate_coefficient_for_Maxwellian_electrons_m³_per_s": {"kT = 2 eV": 2.7e-16, "kT = 3 eV": 2.2e-15, "kT = 5 eV": 1.4e-14, "kT = 10 eV": 7.8e-14}, "agreement": "Its first level, at 9.61 eV, is 2% below ωB97M-V's vertical ionisation energy without its spin–orbit shift. Its peak is 18% above that on Hartree–Fock's levels, and its rate at kT = 3 eV is 47% above theirs."}, "in_ωB97M-V": {"dipole_moment_D": 1.63, "mean_polarisability_Å³": 9.43}, "atoms_in_ωB97X-D3(BJ)_Å": "Ir 0.000 0.000 0.000; F 0.601 -1.140 -1.396; C -0.109 1.763 0.422; O -0.151 2.883 0.639; C -0.778 -0.150 1.632; O -1.268 -0.298 2.652", "run_times": ["ωB97X-D3(BJ) relaxations of a neutral species, with its vibrations, and its single points in four functionals and with spin–orbit coupling, and its ions at that structure, its Hartree–Fock orbitals and its dipole in small fields, in PySCF (6 atoms): 822 s on 8 vCPUs (AMD EPYC).", "a repeat of a neutral's Hartree–Fock orbitals, in PySCF (6 atoms): 14 s on 16 vCPUs (AMD EPYC).", "ωB97X-D3(BJ) single points of a neutral and its cation, with the neutral's Hartree–Fock orbitals and G0W0 levels, in PySCF (6 atoms): 23 s on 4 vCPUs (AMD EPYC)."]}